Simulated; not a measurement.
{"formula": "Ca4MnO5", "space_group": "I4/m", "property": "electric field gradients and quadrupole couplings", "method": {"name": "r²SCAN+U (U = 1.7 eV on Mn)", "program": "dft", "known_error": "In our tests on 74 crystals, none a known magnet or with a U, 83 quadrupole couplings lay typically 10% from the measured ones, but small ones can be far off, and in four salts with nearly degenerate d orbitals Fe's Mössbauer splittings were mostly 1.6 to 3 times too large."}, "notes": ["The gradients are for atoms at rest. Vzz is the tensor's principal value of largest size. A coupling is the size of eQVzz/h, for the isotope's tabulated quadrupole moment Q (Stone, IAEA, INDC(NDS)-0833, 2021). A site's number counts its element's sites in the structure's order.", "The gradients are those of the magnetic state, whose order, uneven filling of the orbitals or slight distortion can give a site a gradient or an asymmetry that the structure's symmetry forbids. Where it makes a site's atoms differ, the largest is given. An NQR line leaves out the hyperfine field of that order, which would split it.", "The remaining notes are on the crystal's structure and ground state.", "In our tests on oxides of divalent Mn or Ni, the gap in r²SCAN with a U was mostly too narrow, by up to 1.8 eV.", "r²SCAN+U can choose the wrong magnetic order, or give one to a crystal that really has none."], "values": {"sites": {"Ca": {"Vzz_1e21_V_per_m2": 1.05, "asymmetry": 0.8, "isotope": "43Ca", "quadrupole_coupling_size_MHz": 1.03, "highest_NQR_line_MHz": 0.206}, "Mn": {"Vzz_1e21_V_per_m2": 2.26, "asymmetry": 0.0, "Vzz_axis": "along c (towards a neighbouring O)", "isotope": "55Mn", "quadrupole_coupling_size_MHz": 18.0, "highest_NQR_line_MHz": 5.4}, "O1": {"Vzz_1e21_V_per_m2": 4.82, "asymmetry": 0.0, "isotope": "17O", "quadrupole_coupling_size_MHz": 2.98, "highest_NQR_line_MHz": 0.894}, "O2": {"Vzz_1e21_V_per_m2": 2.68, "asymmetry": 0.09, "isotope": "17O", "quadrupole_coupling_size_MHz": 1.66, "highest_NQR_line_MHz": 0.496}}}, "structure": {"cell": {"a": 7.456, "c": 4.746}, "sites": [["Ca", "8h", 0.2027, 0.3994, 0], ["Mn", "2a", 0, 0, 0], ["O", "2b", 0, 0, 0.5], ["O", "8h", 0.0959, 0.7076, 0]], "relaxed_in": "r²SCAN+U (U = 1.7 eV on Mn)", "starting_structure": "a calculated one from the Alexandria database"}, "ground_state": {"method": "r²SCAN+U", "program": "dft", "energy_above_hull_meV_per_atom": 16, "magnetic_order": "antiferromagnetic"}, "notes_on_the_results": {"notes": ["By Löwdin's projections, Mn's d orbitals hold 5.23 electrons, and dxy + dx²−y² − (dxz + dyz)/2 − dz² is +0.01, with z along the axis of Vzz. These counts move charge from anions to cations, so they compare only between sites with like neighbours, and to about 0.03 electron. A positive imbalance makes Vzz more positive, but uneven p orbitals, which aren't counted, often outweigh it."]}, "run_times": {"this_property": ["r²SCAN+U single point with electric field gradients (40 atoms, 96 k-points, spin-polarised): 24 s on 16 vCPUs (AMD EPYC).", "r²SCAN+U single point (40 atoms, 96 k-points, spin-polarised): 43 s on 16 vCPUs (AMD EPYC).", "Together these used 18 vCPU-minutes."]}}